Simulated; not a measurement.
{"formula": "Nb4V2Si5", "space_group": "Ibam", "property": "orbital make-up of the electronic states", "method": {"name": "r²SCAN, with Löwdin's projections of the states", "program": "our DFT code", "known_error": "In our tests on 61 crystals, our DFT code and VASP agreed within 0.05 eV on a centre and 1 point on a share nine times in ten, but another choice of orbitals often changes a share by 10 to 60% of itself, and typically moves a centre by 0.1 eV, or by 0.3 for an early metal's d and 0.7 for a metal's p."}, "notes": ["Our DFT code projects the states on free atoms' orbitals, made orthogonal by Löwdin's method, and our own script averages over energy, so counts and shares are approximate.", "A shell's centre is the mean energy of the middle 80% of its filled states, over all its element's atoms, and its marks are the means around their 10% and 90% points. Its count includes its share of the bonds, so a formally empty shell has one too.", "Energies are from the Fermi level, and states are counted down to −17 eV. A shell may have gaps between its marks, so its centre is a mean and needn't be a level. Weight in a distant band can pull a mark far out, and the centre too.", "Densities of states are of both spins, and are converged to about 5%, except beside narrow peaks and in dips. Those at the Fermi level are averaged over about 0.1 eV, so beside a steep edge they take in its tail.", "The rest of the states lies in shells that aren't named, such as most elements' outer s, or in no orbital, as between the atoms. Most metals' empty p shells aren't projected on, so their neighbours' counts and shares take in part of that weight."], "values": {"filled_shells": {"Nb 4d": {"electrons_per_atom": 4.4, "centre_eV": -2.8, "lower_mark_eV": -6.7, "upper_mark_eV": -0.7}, "V 3d": {"electrons_per_atom": 4.0, "centre_eV": -2.17, "lower_mark_eV": -4.9, "upper_mark_eV": -0.6}, "Si 3p": {"electrons_per_atom": 2.8, "centre_eV": -3.94, "lower_mark_eV": -7.4, "upper_mark_eV": -1.9}}, "states_at_the_fermi_level_per_eV_per_atom": 0.56, "mean_states_per_eV_per_atom_in_ranges_from_the_fermi_level": {"−1.5 to 0 eV": 0.5, "−0.3 to 0 eV": 0.45, "0 to 0.3 eV": 0.61, "0 to 1.5 eV": 0.69}, "shares_at_the_fermi_level_percent": {"Nb 4d": 53, "V 3d": 33, "Si 3p": 8, "the rest": 6}, "states_at_the_fermi_level_per_eV_per_atom_of_its_element": {"Nb 4d": 0.82, "V 3d": 1.03, "Si 3p": 0.098}}, "structure": {"cell": {"a": 7.859, "b": 16.395, "c": 4.986}, "sites": [["Nb", "8j", 0.1143, 0.1436, 0], ["Nb", "8j", 0.2453, 0.4359, 0], ["V", "8g", 0, 0.3088, 0.25], ["Si", "4a", 0, 0, 0.25], ["Si", "8j", 0.0831, 0.5671, 0], ["Si", "8j", 0.2055, 0.7826, 0]], "relaxed_in": "r²SCAN", "starting_structure": "a calculated one from the Materials Project"}, "ground_state": {"method": "r²SCAN", "program": "our DFT code", "energy_above_hull_meV_per_atom": 0, "magnetic_order": "none"}, "notes_on_the_results": {"notes": ["Within 1.5 eV of the Fermi level the density of states, per eV and atom and averaged over about 0.1 eV, is highest (0.80) at −1.15 eV. Within 1.5 eV of the Fermi level it is lowest (0.30) at −0.65 eV."]}, "run_times": {"this_property": ["Our DFT code, r²SCAN single point with density of states (22 atoms, 8×8×8 k-mesh, 14×14×14 k-mesh for the density of states): 1.7 min on 16 vCPUs (AMD EPYC)."]}}